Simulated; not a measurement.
{"formula": "AgI3O8", "space_group": "I-4", "property": "Bader charges", "method": {"name": "r²SCAN, with Bader's analysis of the density", "program": "our DFT code", "known_error": "In our tests on over 100 crystals, our DFT code's and VASP's mean charges of an element differed by 0.01 e in the median, and by about 0.3 e at most, in perchlorates, where our DFT code's match a calculation with all the electrons."}, "notes": ["Sites are numbered by element in the order of the structure's list, and are given only where an element's atoms differ by 0.05 e or more.", "A Bader charge is not an oxidation state: in a salt it's usually smaller, and in an alloy it also counts how the atoms share the space.", "Our own script averages the atoms' charges, and gives any maximum of the density on a bond between two like atoms of a non-metal or metalloid to those atoms.", "The values leave out spin–orbit coupling.", "The remaining notes are on the crystal's structure and ground state.", "r²SCAN puts Cu's and Ag's filled d levels too high, so such a compound's gap is typically 0.8 to 1.5 eV too narrow, and can close.", "With spin–orbit coupling a gap in r²SCAN is usually too narrow, so it needn't be nearer the real one than the gap without."], "caution": "The crystal's structure or ground state is in some doubt; see the notes after the results.", "values": {"mean_charges_e": {"Ag": 0.77, "I": 2.7, "O": -1.11}, "charges_of_unlike_sites_e": {"I1": 2.73, "I2": 2.74, "I3": 2.68, "I4": 2.69}, "mean_basin_volumes_Å3": {"Ag": 20.3, "I": 16.2, "O": 15.7}}, "structure": {"cell": {"a": 8.178, "c": 23.468}, "sites": [["Ag", "4e", 0, 0, 0.1295], ["Ag", "4f", 0, 0.5, 0.1166], ["I", "4e", 0, 0, 0.3432], ["I", "4f", 0, 0.5, 0.5953], ["I", "8g", 0.2187, 0.2517, 0.2196], ["I", "8g", 0.2272, 0.2526, 0.4718], ["O", "8g", 0.0028, 0.2734, 0.2076], ["O", "8g", 0.0112, 0.2356, 0.46], ["O", "8g", 0.0441, 0.8343, 0.706], ["O", "8g", 0.052, 0.6665, 0.953], ["O", "8g", 0.0696, 0.7643, 0.0721], ["O", "8g", 0.0788, 0.7457, 0.8268], ["O", "8g", 0.0802, 0.7606, 0.3371], ["O", "8g", 0.0904, 0.7336, 0.588]], "relaxed_in": "r²SCAN", "starting_structure": "a measured one from the Crystallography Open Database"}, "ground_state": {"method": "r²SCAN", "program": "our DFT code", "energy_above_hull_meV_per_atom": 0, "magnetic_order": "none"}, "notes_on_the_results": {"notes": ["The remaining notes are on the crystal's structure and ground state.", "The ground state's band edges weren't searched for again with spin–orbit coupling, so its gap with that may be too wide."]}, "run_times": {"this_property": ["Our DFT code, r²SCAN single point with Bader charges (48 atoms, 75 k-points): 58 s on 16 vCPUs (Intel Xeon)."]}}